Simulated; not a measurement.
{"formula": "Mg8Ga2Sn", "space_group": "C2/m", "property": "Bader charges", "method": {"name": "r²SCAN, with Bader's analysis of the density", "program": "our DFT code", "known_error": "In our tests on over 100 crystals, our DFT code's and VASP's mean charges of an element differed by 0.01 e in the median, and by about 0.3 e at most, in perchlorates, where our DFT code's match a calculation with all the electrons."}, "notes": ["Sites are numbered by element in the order of the structure's list, and are given only where an element's atoms differ by 0.05 e or more.", "A Bader charge is not an oxidation state: in a salt it's usually smaller, and in an alloy it also counts how the atoms share the space.", "Our own script averages the atoms' charges, and gives any maximum of the density on a bond between two like atoms of a non-metal or metalloid to those atoms.", "Electrons between the atoms, as in an electride, count as an atom's unless the density has a maximum there.", "The values leave out spin–orbit coupling."], "values": {"mean_charges_e": {"Mg": 1.32, "Ga": -3.67, "Sn": -3.26}, "charges_of_unlike_sites_e": {"Mg1": 1.18, "Mg2": 1.42, "Mg3": 1.33, "Mg4": 1.37}, "mean_basin_volumes_Å3": {"Mg": 9.3, "Ga": 51.4, "Sn": 56.7}}, "structure": {"cell": {"a": 16.205, "b": 4.551, "c": 6.966, "beta": 114.25}, "sites": [["Mg", "4i", 0.0953, 0, 0.4676], ["Mg", "4i", 0.1744, 0, 0.9377], ["Mg", "4i", 0.3114, 0, 0.7174], ["Mg", "4i", 0.4704, 0, 0.2421], ["Ga", "4i", 0.3172, 0, 0.3238], ["Sn", "2a", 0, 0, 0]], "relaxed_in": "r²SCAN", "starting_structure": "a calculated one from the Alexandria database"}, "ground_state": {"method": "r²SCAN", "program": "our DFT code", "energy_above_hull_meV_per_atom": 52, "magnetic_order": "none"}, "run_times": {"this_property": ["Our DFT code, r²SCAN single point with Bader charges (11 atoms, 384 k-points): 13 s on 16 vCPUs (AMD EPYC)."]}}